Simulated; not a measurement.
{"formula": "Cu2InAlTe4", "space_group": "I-4", "property": "point defect", "of": {"defect": "In on Al's site"}, "method": {"name": "r²SCAN+rVV10 supercell at one k-point, searched from several starting structures in PBEsol, corrected for its size, and set against HSE06's band edges", "program": "VASP 6.6.1, with our DFT code for the band edges and the permittivity, and pydefect 0.10.1 for the correction", "known_error": "This sort of defect wasn't checked systematically, but donors' levels deeper than 0.1 eV were 0.4 eV from measured ones on average, and anion vacancies' 0.6 eV; formation energies were 0.5 eV off for Schottky and Frenkel pairs, nearly all in halides, and a like calculation of neutral oxygen vacancies was 0.8 eV off."}, "notes": ["Charges from +2 to −2 were calculated, in a supercell of 48 atoms whose images lie 11.4 Å apart. There, at one mean-value k-point, away from Γ, VASP relaxed twelve defect structures with PBEsol, and then, with r²SCAN+rVV10, the best at each charge that the defect held. A relaxation stops, often at its first step in the second functional, once it is predicted to gain under 4 meV more in the first or 8 meV in the second, and that gain is counted. One that runs out of steps may have up to 50 meV left. The size correction (after Kumagai and Oba) uses a static permittivity of 11.6 to 11.9 by axis.", "An electron that might trap itself beside it wasn't sought. Only the nearest neighbours are listed, so longer bonds may be left out.", "The remaining notes are on the crystal's structure and ground state.", "r²SCAN+rVV10 puts Cu's and Ag's filled d levels too high, so such a compound's gap is typically 0.6 to 1.1 eV too narrow, and can close.", "With spin–orbit coupling a gap in r²SCAN+rVV10 is usually too narrow, so it needn't be nearer the real one than the gap without."], "structure": {"cell": {"a": 6.106, "c": 12.182}, "sites": [["Cu", "2a", 0, 0, 0], ["Cu", "2c", 0, 0.5, 0.25], ["In", "2b", 0, 0, 0.5], ["Al", "2d", 0, 0.5, 0.75], ["Te", "8g", 0.2286, 0.2372, 0.1303]], "relaxed_in": "r²SCAN+rVV10", "starting_structure": "a calculated one, made by putting other elements into a structure from the Materials Project or the Crystallography Open Database and relaxing it with the learned potential PET-OMat"}, "values": {"host_band_gap_eV": 1.55, "stable_charges": [0], "transition_levels": [], "formation_energy_with_fermi_level_at_valence_band_top_eV": {"0": 0.04}, "formation_energy_with_fermi_level_in_mid_gap_eV": 0.04, "growth_for_these_energies": {"favours_the_defect": "most", "chemical_potentials_from_elements_at_0_K_eV": {"In": -0.52, "Al": -0.78}, "in_equilibrium_with": ["solid CuInTe₂ from the Materials Project"]}}, "ground_state": {"method": "r²SCAN+rVV10", "program": "our DFT code", "energy_above_hull_meV_per_atom": 2, "magnetic_order": "none"}, "notes_on_the_results": {"notes": ["Aligned by the mean electrostatic potential, HSE06's valence-band top lies 0.43 eV below r²SCAN+rVV10's, and its conduction-band bottom 0.13 eV above r²SCAN+rVV10's, whose gap is 0.99 eV with the supercell's settings. These values leave out spin–orbit coupling, which narrows the ground state's gap by 0.18 eV. Unless it is said below, a deep level stays put while those edges move, so its depth changes by that edge's shift.", "The defect is neutral at every Fermi level, with no level in the gap.", "At a charge of 0, it has 4 Te at 2.79 Å, where Al had 4 Te at 2.64 Å.", "These energies put the crystal 2 meV per atom above its competing phases of other formulas, which is within the functional's error, so it is taken as level with them, which narrows the chemical potentials' range or fixes them."]}, "run_times": {"this_property": ["Our DFT code, r²SCAN single point, 2 runs (8 atoms): 8 s (4×4×4 k-mesh) and 15 s (200 k-points) on 4 vCPUs (AMD EPYC).", "Our DFT code, r²SCAN single point with band energies, 3 runs (8 atoms): from 12 s (4×4×4 k-mesh, bands at 23 k-points) to 22 s (4×4×4 k-mesh, bands at 62 k-points) on 4 vCPUs (AMD EPYC), summing to 46 s.", "Our DFT code, HSE06 single point with band energies (8 atoms, 75 k-points, bands at 2 k-points): 67 s on 16 vCPUs (AMD EPYC).", "Our DFT code, r²SCAN DFPT Γ-point phonons, permittivity and Born charges with their ground state (8 atoms, 5×5×5 k-mesh, 7×7×7 k-mesh for the density and further k-points of its own for the field's response): 89 s on 16 vCPUs (AMD EPYC).", "pydefect, finite-size charge corrections, 11 runs: 2 to 3 s each on 4 vCPUs (Intel Xeon), summing to 23 s.", "Its runs, timed or not, include those on the perfect crystal, and any on an element, but not those behind its hull of competing phases."]}}